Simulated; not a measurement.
{"formula": "CaSn2O3", "space_group": "Pnma", "property": "spin–orbit splittings at the band edges", "method": {"name": "r²SCAN with spin–orbit coupling", "program": "dft", "known_error": "In our tests on 11 semiconductors with no atom heavier than tellurium, r²SCAN's split-off energies were typically 5% under the measured ones (in Carrier and Wei, arXiv:cond-mat/0403409), while its gaps are usually too narrow, and its spin splittings have had only one test against measurement (Sakano et al., arXiv:1205.3005)."}, "notes": ["The bands, and so the gap, were made self-consistent with spin–orbit coupling, with no atom moved.", "The crystal has an inversion, which with time reversal keeps every level twofold, so no band's spins are split.", "Coordinates of k are in the reciprocal axes of the conventional cell.", "The remaining notes are on the crystal's structure and ground state.", "The gap in r²SCAN+rVV10 is typically 20 to 30% too narrow, by our tests."], "values": {"r²SCAN_gap_without_the_coupling_eV": 1.72, "r²SCAN_gap_with_the_coupling_eV": 1.71, "valence_top_at": "near k = (0, 0, 0.25)", "conduction_bottom_at": "Γ", "valence_spin_splitting_meV": 0, "valence_spin_splitting_coefficient_α_eV_Å": 0, "conduction_spin_splitting_meV": 0, "conduction_spin_splitting_coefficient_α_eV_Å": 0}, "structure": {"cell": {"a": 5.722, "b": 13.943, "c": 5.387}, "sites": [["Ca", "4c", 0.2269, 0.25, 0.0368], ["Sn", "8d", 0.2339, 0.6029, 0.0032], ["O", "4c", 0.3175, 0.25, 0.6193], ["O", "8d", 0.0074, 0.6429, 0.7196]], "relaxed_in": "r²SCAN+rVV10", "starting_structure": "a calculated one from the Open Quantum Materials Database"}, "ground_state": {"method": "r²SCAN+rVV10", "program": "dft", "energy_above_hull_meV_per_atom": 114, "magnetic_order": "none"}, "notes_on_the_results": {"notes": ["Without the coupling, neither edge is a threefold level that lies clear of the other bands, so no split-off energy is given."]}, "run_times": {"this_property": ["r²SCAN single point (24 atoms, 24 k-points): 25 s on 4 vCPUs (AMD EPYC).", "r²SCAN single point (24 atoms, 100 k-points): 12 s on 16 vCPUs (AMD EPYC).", "r²SCAN single point with band energies (24 atoms, 24 k-points, bands at 61 k-points): 16 s on 16 vCPUs (AMD EPYC).", "r²SCAN single point with band energies, 2 runs (24 atoms, 24 k-points): 28 s (bands at 8 k-points) and 33 s (bands at 13 k-points) on 4 vCPUs (AMD EPYC).", "r²SCAN+SOC single point with band energies (24 atoms, 24 k-points, with a search for the band edges over many further k-points): 25 s on 16 vCPUs (AMD EPYC).", "Together these used 20 vCPU-minutes."]}}